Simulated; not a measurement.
{"fragment": "HCO", "formula": "CHO", "covered_by": "Me-amd*, 5 in the cell, or 3.1 a nm²", "abbreviations": {"Me-amd": "N,N'-dimethylacetamidinate, C4H9N2"}, "face": "Ru(0001)", "about": "Part of a network of reactions for the thermal atomic layer deposition of Ru on itself. The slab was cut from the crystal at rev-vdW-DF2's lattice (a = 2.711, c = 4.276 Å), and is 6.4 Å thick, with its lowest 50% of atoms held. In rev-vdW-DF2's tests of this slab with Cl, CO and an adatom, a finer k-mesh than the energies' moved an energy of adsorption by up to 0.01 eV (0.5%), a wider cell (where the site was the same) by 0.01 eV (0.6%), and more held layers by 0.07 eV (3.3%), where the percentages are of those energies' mean size.", "method": "Plane-wave PAW DFT in our DFT code. rev-vdW-DF2 made the structures and vibrations, from starts that learned potentials proposed, and r²SCAN+rVV10, optB88-vdW and RPBE are single points on those structures. optB88-vdW is close kin to rev-vdW-DF2, so their agreement shows little. RPBE has no dispersion, so it binds large fragments too weakly, to the slab and to each other. A star marks what is adsorbed. Energies are electronic, with no zero-point energy unless they say so. PET-MAD ran with D3 dispersion. The slab is Ru100, with its lowest 50 atoms held, in a cell of 1.59 nm² by 25 Å, with a dipole correction. Its k-mesh is 2×2 shifted for structures and 3×3 shifted for energies, which are extrapolated from a Gaussian smearing of 0.2 eV. Each energy had a search for lower electronic states. rev-vdW-DF2's also tested for a magnet, and the other methods have spin only where it found one. In a bond or a structure the slab's atoms are marked (s) and the layer's (l), and z is from the slab's highest atom under the layer alone. Atoms count as bonded within 1.22 times the sum of their covalent radii plus 0.1 Å, and hollows of different stacking aren't told apart. Wavenumbers are with the slab held still, so by the reduced mass the stretch of a bond to one of its atoms is too low, by up to about half where that atom is much the lighter. The layer is held still too, so the stretch of a heavy atom's bond to one of its light atoms can be several times too low. The layer's copies are spectators, and whatever the equation names is added to them. Every structure has that same count, which stay whole on the slab but are arranged anew, and its energy is taken against the layer alone, as its own search arranged it, which needn't be the lowest way. What is added can squeeze the spectators into the rest of a small cell, which can cost more than on a wide face at this coverage. Only a metal atom that is added, bare or in a complex, may bond to spectators, and not if one of its ligands is their like. Any other bond to one counts as another species, and so as another step. Whether such a layer would form, or last at a process's temperature, isn't tested here.", "the_layer_alone_in_rev-vdW-DF2": {"copies_by_their_bonds": {"N to 1 Ru (×2)": 3, "N to 1 Ru; N to 2 Ru": 2}}, "known_errors": ["Against 9 binding energies of H, O and small molecules on Ru, Rh and Ir, derived from measurements, the mean absolute error was 0.33 eV (29% of the mean size) in rev-vdW-DF2, 0.49 (43%) in r²SCAN+rVV10, 0.33 (29%) in optB88-vdW and 0.29 (25%) in RPBE. In rev-vdW-DF2, all of them were too strong. RPBE's error is mostly that of NH₃ and two alkanes, which it binds too weakly or not at all. In rev-vdW-DF2, 7 differences between them of over 0.2 eV (0.61 on average) were 25% off, and 100% had the right sign. So rev-vdW-DF2 missed our pass mark (0.2 eV and 25%, with differences under 50% off and 85% right in sign). Trends between faces are barely tested. No measured case had a halogen, a precursor or a large ligand, or was on Mo or a compound.", "That check is of clean faces. Among spectators only two values were checked, water's binding among O on Ru and CO's barrier to burning among O on Rh (with 0.44 of a layer, against the measured 0.5), and the mean absolute error was 0.18 eV (20% of the mean size) in rev-vdW-DF2, 0.33 (37%) in r²SCAN+rVV10, 0.18 (21%) in optB88-vdW and 0.27 (30%) in RPBE. These are too few for a pass.", "A lower arrangement may exist. A fragment that is no step's reactant has seldom had such a start.", "Of 161 random states and tops on covered faces, a search twice as long from another seed found one lower by over 0.1 eV for 29 (18%), by 1.12 eV at most, and only a higher one for 25. It found one for 1 of the 2 that had none.", "In 14 random cases with no spin in the narrower cells, VASP's r²SCAN+rVV10 gave the saddles' heights over their two ends within 0.008 eV of this program's on average (1.0% of their mean size), and 0.04 eV at worst."], "search": "The learned potential PET-MAD relaxed 73 starts, and then 32 changes to the lowest. Some were set aside, as it broke up (9 starts); it bonded to a spectator (1 start). Another learned potential relaxed the lowest again. DFT relaxed 4 of the proposed structures.", "reaction": "CH4(g) + H2O(g) → HCO* + 2.5 H2(g)", "its_energy_eV": {"covered": {"rev-vdW-DF2": 1.37, "r²SCAN+rVV10": 1.38, "optB88-vdW": 1.36, "RPBE": 2.7, "range": "1.34 eV, 79% of their mean size (0.02 eV without RPBE)", "signs": "agree"}, "clean": {"rev-vdW-DF2": 1.14, "r²SCAN+rVV10": 1.23, "optB88-vdW": 1.13, "RPBE": 1.88}}, "rise_from_the_clean_face_eV": {"rev-vdW-DF2": 0.23, "r²SCAN+rVV10": 0.15, "optB88-vdW": 0.23, "RPBE": 0.82, "range": "0.67 eV, 187% of their mean size (0.08 eV without RPBE)", "signs": "agree"}, "in_rev-vdW-DF2": {"bonded": "C to 1 Ru; O to 1 Ru", "bonded_on_the_clean_face": "C to 2 Ru; O to 2 Ru", "bonds_to_the_slab_Å": {"C1–Ru(s)": [1.96], "O3–Ru(s)": [2.19]}, "own_bonds_Å": {"C1–H2": 1.13, "C1–O3": 1.28}, "bader_charge_e": -0.57, "bader_charges_e": {"C1": 0.54, "H2": -0.02, "O3": -1.1}, "work_function_eV": {"the_layer_alone": 2.63, "with_it": 2.52}, "wavenumbers_cm-1": "133 206 218 342 531 741 1215 1309 2663", "to_the_nearest_spectators_Å": ["H2–H(l) 2.13", "O3–C(l) 2.93", "O3–H(l) 3.22"], "structure_Å": "C1 0.00 0.00 1.82; H2 -0.39 -0.50 2.75; O3 0.64 1.08 2.05; Ru(s) -0.34 -0.73 0.03; Ru(s) 0.96 1.61 -0.05; H(l) -0.12 -2.61 2.95; C(l) 3.43 0.36 2.59; H(l) -0.27 4.17 1.99"}, "notes": ["Some of the clean face's values are from a cell of another width."], "doubts": ["Some of these results are doubtful; see the notes after them."], "notes_on_the_results": {"doubts": ["In rev-vdW-DF2 3 of 4 starts of HCO* didn't stay as they were. The lowest of those became CO* + H*, 1.18 eV below the given state, which may be short-lived.", "In rev-vdW-DF2 2 of 5 starts of HCO* on the clean face didn't stay as they were. The lowest of those became CO* + H*, 1.00 eV below the given state, which may be short-lived."]}, "run_times": ["a search for a fragment's layers with the learned potential PET-MAD (220 atoms): 5,787 s on 16 vCPUs (AMD EPYC).", "anneals by molecular dynamics, and relaxations with a learned potential, and not DFT (175 atoms): 136 s on one shared H100.", "relaxations with a learned potential, and not DFT, 2 runs (175 to 178 atoms): 3 to 6 s each on one shared H100.", "rev-vdW-DF2 relaxation of a slab in our DFT code, 8 runs (175 to 178 atoms): 212 to 2,536 s each on 16 vCPUs (AMD EPYC, Intel Xeon).", "rev-vdW-DF2 single point on a slab in our DFT code, with a search for lower electronic states, 3 runs (175 to 178 atoms): 58 to 3,036 s each on 16 vCPUs (AMD EPYC, Intel Xeon).", "a search for a fragment's poses with the learned potential PET-MAD (103 atoms): 257 s on 16 vCPUs (AMD EPYC).", "a search for a fragment's poses among spectators with the learned potential PET-MAD (178 atoms): 1,290 s on 16 vCPUs (AMD EPYC).", "r²SCAN+rVV10 single point on a slab in our DFT code, with a search for lower electronic states, 2 runs (175 to 178 atoms): 311 to 853 s each on 16 vCPUs (AMD EPYC, Intel Xeon).", "optB88-vdW single point on a slab in our DFT code, with a search for lower electronic states, 2 runs (175 to 178 atoms): 117 to 253 s each on 16 vCPUs (AMD EPYC, Intel Xeon).", "RPBE single point on a slab in our DFT code, with a search for lower electronic states, 2 runs (175 to 178 atoms): 86 to 150 s each on 16 vCPUs (AMD EPYC, Intel Xeon).", "rev-vdW-DF2 force constants of an adsorbate by finite differences in our DFT code (178 atoms): 1,305 s on 16 vCPUs (Intel Xeon)."]}